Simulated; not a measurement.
{"formula": "HgIn4P4S", "space_group": "R3m", "property": "surface energy and band edges", "of": {"face": "(1 0 -1 1)", "terminations": ["S, with In at 0.17 Å beneath it as cut", "In, with P at 0.18 Å and Hg at 0.73 Å beneath it as cut"]}, "method": {"name": "r²SCAN+rVV10 on a slab", "program": "dft"}, "notes": ["The cut breaks 7.0 In–P (2.54 to 2.55 Å) and 2.8 Hg–S (2.63 Å) bonds per nm², for the two new faces together.", "The slab's two sides differ, so its energy and stress are their means, and any pair of numbers is in the order of the terminations.", "The slab is bare and stoichiometric. A learned potential (PET-OMat) chose its cut.", "The values leave out spin–orbit coupling.", "The remaining notes are on the crystal's structure and ground state.", "Without spin–orbit coupling, a narrow gap in r²SCAN+rVV10 of a compound of Sb, Te, Hg or Tl can be too wide as well as too narrow."], "caution": "Some of these results are doubtful; see the notes after them.", "values": {"mean_surface_energy_J_per_m2": null, "ionisation_energy_eV": null, "electron_affinity_eV": null}, "structure": {"cell": {"a": 4.158, "c": 51.099}, "sites": [["Hg", "3a", 0, 0, 0], ["In", "3a", 0, 0, 0.1974], ["In", "3a", 0, 0, 0.3976], ["In", "3a", 0, 0, 0.5969], ["In", "3a", 0, 0, 0.7975], ["P", "3a", 0, 0, 0.0481], ["P", "3a", 0, 0, 0.2474], ["P", "3a", 0, 0, 0.4477], ["P", "3a", 0, 0, 0.8475], ["S", "3a", 0, 0, 0.6455]], "relaxed_in": "r²SCAN+rVV10", "starting_structure": "a calculated one, made by putting other elements into a structure from the Materials Project or the Crystallography Open Database and relaxing it with the learned potential PET-OMat", "slab": {"atoms": 100, "thickness_A": 18.0, "surface_cell": {"a": 8.32, "b": 17.2, "gamma": 96.9}}}, "ground_state": {"method": "r²SCAN+rVV10", "program": "dft", "energy_above_hull_meV_per_atom": 26, "magnetic_order": "none"}, "notes_on_the_results": {"notes": ["As cut, the slab has an electric field inside, from a polar cut or from charge that passes between its sides, and it wasn't relaxed. Another termination of this face needn't have one. Such a field tilts a slab's levels, and makes its energy depend on its thickness. So its figures are unreliable, and none is given as a value."], "on_the_method": {"known_error": "None applies, since it gives no value."}}, "run_times": {"this_property": ["The learned potential PET-OMat, first guess at the structure, which DFT may not use (10 atoms): 15 s on 4 vCPUs (AMD EPYC).", "The learned potential PET-OMat, screening and relaxations of candidate slabs, 5 runs (at most 128 atoms): from 35 s (1 face) to 7.9 min (14 faces) on 16 vCPUs, summing to 13 min.", "r²SCAN+rVV10 relaxation in a fixed cell, 4 runs (cell with vacuum): from 65 s (50 atoms, 6 k-points, 5 steps) to 2.7 min (80 atoms, 6 k-points, 7 steps) on 16 vCPUs (AMD EPYC), summing to 7.5 min.", "r²SCAN+rVV10 single point, 30 runs: from 16 s (10 atoms, 119 k-points) to 14 min (100 atoms, 28 k-points, cell with vacuum) on 16 vCPUs (AMD EPYC), summing to 77 min.", "r²SCAN+rVV10 single point (10 atoms, 136 k-points): 42 s on 4 vCPUs (AMD EPYC).", "r²SCAN+rVV10 single point with band energies, 2 runs (80 atoms, cell with vacuum): 2.6 min (7 k-points, bands at 15 k-points) and 3.5 min (8 k-points, bands at 17 k-points) on 16 vCPUs (AMD EPYC).", "r²SCAN+rVV10 single point with band energies (10 atoms, 100 k-points, bands at 1 k-point): 13 s on 4 vCPUs (AMD EPYC).", "HSE06 single point with band energies (10 atoms, 100 k-points, bands at 1 k-point): 56 s on 16 vCPUs (AMD EPYC).", "HSE06 single point, 2 runs (50 atoms, cell with vacuum): 18 min (3 k-points) and 41 min (4 k-points) on 16 vCPUs (AMD EPYC).", "Together these used 44 vCPU-hours.", "These runs were for 9 cuts of its faces together."]}}